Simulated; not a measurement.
{"formula": "FeAl2O4", "space_group": "Fd-3m", "property": "the elastic constants, and the bulk, shear and Young's moduli", "method": {"name": "small strains, starting from the crystal as relaxed in vdW-DF-cx", "program": "VASP 6.6.1", "run_in": "vdW-DF-cx", "as_run": ["VASP strained the relaxed crystal, in vdW-DF-cx."], "in_general": "The cell is strained slightly along each independent direction, its atoms are relaxed, and the elastic constants are read from the stresses, in the ground state's own method and magnetic order. The moduli are Hill's means for a dense polycrystal at 0 K. They say how a perfect crystal gives at first, and nothing of when it yields or breaks. Our DFT code, VASP or ABINIT gives the forces and stresses, and our own scripts fit the constants to them. Outside our DFT code they also relax the atoms, and they correct VASP's stress for its cutoff.", "caveats": ["The ground state's runs didn't search the filling of the open d or f shell, so a state of lower energy, perhaps with a gap, may have been missed."]}, "notes": ["VASP strained the relaxed crystal, in vdW-DF-cx."], "structure": {"origin_choice": 2, "cell": {"a": 8.152}, "sites": [["Fe", "8a", 0.125, 0.125, 0.125], ["Al", "16d", 0.5, 0.5, 0.5], ["O", "32e", 0.2647, 0.2647, 0.2647]], "relaxed_in": "vdW-DF-cx", "starting_structure": "a calculated one from the Materials Project"}, "values": {"bulk_modulus_in_GPa": 195, "shear_modulus_in_GPa": 70, "Young's_modulus_in_GPa": 187}, "notes_on_the_results": {"notes": ["Elastic constants in GPa (atoms relaxed under strains of about 2%): C₁₁ = 246, C₁₂ = 170, C₄₄ = 105.", "A polycrystal, by Hill's mean: bulk modulus 195 GPa, shear modulus 69.8 GPa, Young's modulus 187 GPa, Poisson's ratio 0.34."]}, "run_times": {"this_calculation": ["The learned potential PET-OMat, finite-difference Hessian to precondition DFT's relaxation, 3 runs (14 atoms): 10 to 14 s each on 4 vCPUs (Intel Xeon), summing to 38 s.", "VASP, vdW-DF-cx relaxation in a fixed cell for the elastic constants, 3 runs (14 atoms, 10×10×10 k-mesh, spin-polarised): from 9.8 min (2 steps) to 44 min (4 steps) on 16 vCPUs, summing to 84 min.", "Together these used 22 vCPU-hours."]}}